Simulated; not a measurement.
{"formula": "CaGa6Te10", "space_group": "C2", "property": "relaxed structure and formation energy", "method": {"name": "r²SCAN+rVV10", "program": "dft", "known_error": "On compounds with a large volume per atom in our tests, it missed measured formation enthalpies by 0.06 eV per atom and volumes by 1.7% on average. Its competing phases and elements may have used any of our builds. Put on one zero, their energies agreed within 0.13 meV per atom in nine of ten, but about one magnetic run in fifty ended in another state."}, "notes": ["A learned potential took the relaxation's first steps, and DFT finished it. No distortion of lower symmetry was looked for, except any that an order of spins or orbitals brings, so the crystal may be unstable against one.", "The values with spin–orbit coupling rest on a further run, with no atom moved. All the others leave it out.", "The hull is built from a list of measured and predicted phases of these elements, in the same method. Most of those were relaxed by a learned potential and then loosely by DFT, which in a few left the potential's cell as it was.", "A label such as Ga1 counts that element's sites, in the structure's order.", "The formation energy is relative to fcc Ca, α-Ga and trigonal Te.", "Our list of phases has no other structure of this formula, so none was compared.", "The relaxed crystal is itself among the listed phases, one from the Materials Project.", "The gap in r²SCAN+rVV10 is typically 20 to 30% too narrow, by our tests.", "With spin–orbit coupling a gap in r²SCAN+rVV10 is usually too narrow, so it needn't be nearer the real one than the gap without."], "caution": "Some of these results are doubtful; see the notes after them.", "structure": {"cell": {"a": 14.601, "b": 14.486, "c": 10.246, "beta": 89.99}, "sites": [["Ca", "4c", 0.1312, -0.0006, 0.2476], ["Ga", "4c", 0.041, 0.3378, 0.1643], ["Ga", "4c", 0.0473, 0.8258, 0.669], ["Ga", "4c", 0.1454, 0.1445, 0.9263], ["Ga", "4c", 0.2061, 0.7612, 0.3766], ["Ga", "4c", 0.2177, 0.4749, 0.3387], ["Ga", "4c", 0.2458, 0.712, 0.7521], ["Te", "2a", 0, 0.0457, 0], ["Te", "2b", 0, 0.9542, 0.5], ["Te", "4c", 0.0576, 0.505, 0.2427], ["Te", "4c", 0.0873, 0.212, 0.3356], ["Te", "4c", 0.0915, 0.7867, 0.182], ["Te", "4c", 0.1207, 0.6746, 0.5684], ["Te", "4c", 0.1282, 0.324, 0.9322], ["Te", "4c", 0.1739, 0.1248, 0.6714], ["Te", "4c", 0.1821, 0.876, 0.8268], ["Te", "4c", 0.2051, 0.4156, 0.5816], ["Te", "4c", 0.2149, 0.5902, 0.9338]], "relaxed_in": "r²SCAN+rVV10", "before_relaxation": {"source": "a calculated one from the Materials Project", "space_group": "C2", "cell": {"a": 14.835, "b": 14.642, "c": 10.358, "beta": 90.25}, "sites": [["Ca", "4c", 0.1298, 0, 0.2485], ["Ga", "4c", 0.0427, 0.3369, 0.1625], ["Ga", "4c", 0.0478, 0.8256, 0.6673], ["Ga", "4c", 0.1438, 0.1451, 0.926], ["Ga", "4c", 0.2053, 0.7612, 0.3779], ["Ga", "4c", 0.2194, 0.4742, 0.3385], ["Ga", "4c", 0.2462, 0.7133, 0.7526], ["Te", "2a", 0, 0.0474, 0], ["Te", "2b", 0, 0.9529, 0.5], ["Te", "4c", 0.0612, 0.5019, 0.2421], ["Te", "4c", 0.0894, 0.2127, 0.3332], ["Te", "4c", 0.0901, 0.7875, 0.1867], ["Te", "4c", 0.1223, 0.676, 0.5697], ["Te", "4c", 0.1256, 0.3231, 0.9308], ["Te", "4c", 0.1764, 0.1256, 0.6732], ["Te", "4c", 0.1812, 0.8759, 0.8243], ["Te", "4c", 0.2087, 0.4155, 0.5801], ["Te", "4c", 0.2193, 0.5918, 0.9326]]}}, "values": {"formation_energy_eV_per_atom": -0.566, "energy_above_hull_meV_per_atom": 0, "cohesive_energy_eV_per_atom": 3.24, "band_gap_eV": 1.25, "gap_is_direct": false, "least_direct_gap_eV": 1.4, "density_g_per_cm3": 5.32, "volume_Å3_per_atom": 31.87, "magnetic_order": "none", "formation_energy_with_spin_orbit_eV_per_atom": -0.558, "band_gap_with_spin_orbit_eV": 1.04, "least_direct_gap_with_spin_orbit_eV": 1.25, "dimensions_of_bonding": 3, "is_polar": true, "nearest_neighbours_Å": {"Ga–Te": 2.56, "Ca–Te": 3.2}, "neighbours": {"Ca": "6 Te at 3.20 to 3.28 Å", "Ga1, Ga2, Ga3, Ga4, Ga5 and Ga6": "4 Te at 2.56 to 2.70 Å [GaTe₄ tetrahedron, angles 95 to 121°]", "Te1 and Te2": "2 Ga at 2.63 to 2.67 Å (90 to 115° apart) and 2 Ca at 3.25 to 3.28 Å", "Te3": "2 Ga at 2.56 and 2.57 Å (93° apart)", "Te4, Te5, Te10 and Te11": "2 Ga at 2.60 to 2.64 Å (91 to 113° apart) and 1 Ca at 3.20 to 3.27 Å", "Te6, Te7, Te8 and Te9": "3 Ga at 2.61 to 2.70 Å"}, "shortest_distances_of_other_pairs_Å": {"Ga–Ga": 3.44, "Ca–Ga": 3.57}, "lowest_mixture_of_other_formulas": [{"formula": "Ga2Te3", "space_group": "Cc", "share_of_atoms": 0.882, "formation_energy_eV_per_atom": -0.382, "structure_is_from": "the Materials Project"}, {"formula": "CaTe", "space_group": "Fm-3m", "share_of_atoms": 0.118, "formation_energy_eV_per_atom": -1.927, "structure_is_from": "the Materials Project"}], "energy_above_that_mixture_meV_per_atom": -2}, "notes_on_the_results": {"notes": ["Through its 6 Te, Ca shares edges with 4 Ga, and corners with 2 Ca (Ca–Te–Ca 156 to 157°) and 4 Ga. Through its 4 Te, each Ga shares edges with 0 to 1 Ca and 0 to 1 Ga, and corners with 0 to 1 Ca and 4 to 6 Ga (Ga–Te–Ga 90 to 115°).", "No moments survive from a start with parallel spins.", "The band gap is indirect, from Γ to a point near k = (0.08, 0.58, −0.28). The least direct gap lies at a point near k = (0.03, 0.55, 0.22). Here k is in the reciprocal axes of the conventional cell.", "Its band edges weren't searched for again with spin–orbit coupling, so its gap with that may be too wide."]}, "run_times": {"relaxation_and_ground_state": ["The learned potential PET-MAD, first guess at the structure, which DFT may not use (34 atoms): 13 s on 4 vCPUs (AMD EPYC).", "r²SCAN+rVV10 single point (34 atoms, 12 k-points, spin-polarised): 4 s on one H100 GPU.", "r²SCAN+rVV10 single point, 2 runs (34 atoms): 41 s (8 k-points) and 5.7 min (36 k-points) on 4 vCPUs.", "r²SCAN+rVV10 relaxation (34 atoms, 12 k-points, 8 steps): 6 s on one H100 GPU.", "r²SCAN+rVV10 single point with band energies, 2 runs (34 atoms, 12 k-points): 4.8 min (bands at 21 k-points) and 7.5 min (bands at 30 k-points) on 4 vCPUs (Intel Xeon).", "r²SCAN+rVV10 single point with band energies (34 atoms, 12 k-points, bands at 15 k-points): 4 s on one H100 GPU.", "r²SCAN+rVV10+SOC single point with band energies (34 atoms, 8 k-points, bands at 11 k-points): 88 s on 16 vCPUs (AMD EPYC).", "Together these used 99 vCPU-minutes and 14 s of an H100."]}}